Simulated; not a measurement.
{"formula": "TaPd3Au", "space_group": "C2/m", "property": "plasma frequency and Fermi velocity", "method": {"name": "r²SCAN", "program": "The DFT code and BoltzTraP2 26.3.1", "known_error": "In our tests on 28 metals, its plasma frequencies missed the measured ones by 13% in the median and were mostly too high, most of all in the magnets Fe and FeSn, at 1.7 and 2.6 times the measured."}, "notes": ["BoltzTraP2 interpolated the bands from 1020 irreducible k-points. The sums over the Fermi surface are at 300 K, without spin–orbit coupling. The plasma frequency is Drude's, unscreened. All electrons are taken to have one mean free path λ, which isn't calculated. Correlations that make electrons heavier are left out."], "values": {"plasma_frequency_eV": 3.24, "rms_fermi_velocity_1e5_m_per_s": 3.99, "resistivity_times_mean_free_path_1e-16_ohm_m2": 21.0, "lowest_plasma_frequency_eV": 2.36, "highest_plasma_frequency_eV": 3.99, "resistivity_times_mean_free_path_along_best_axis_1e-16_ohm_m2": 14.7, "resistivity_times_mean_free_path_along_worst_axis_1e-16_ohm_m2": 35.8}, "structure": {"cell": {"a": 13.611, "b": 4.628, "c": 5.506, "beta": 112.5}, "sites": [["Ta", "4i", 0.1852, 0, 0.1723], ["Pd", "4i", 0.0013, 0, 0.7547], ["Pd", "4i", 0.1928, 0, 0.6867], ["Pd", "4i", 0.3784, 0, 0.124], ["Au", "4i", 0.3861, 0, 0.6269]], "relaxed_in": "r²SCAN", "starting_structure": "a calculated one from the Alexandria database"}, "ground_state": {"method": "r²SCAN", "program": "dft", "energy_above_hull_meV_per_atom": 80, "magnetic_order": "none"}, "notes_on_the_results": {"notes": ["The plasma frequency is 3.99 eV at 4° from c, 3.16 along b and 2.36 at 4° from the normal to the bc plane, with a root mean square of 3.24. On their own k-mesh, these sums have 0.40 states per eV and atom at the Fermi level.", "The resistivity times λ is 14.7 × 10⁻¹⁶ Ω m² at 7° from c, 21.3 along b and 35.8 at 7° from the normal to the bc plane, with a harmonic mean of 21.0."]}, "run_times": {"this_property": ["r²SCAN single point with band energies, 5 runs (10 atoms, 315 k-points): from 8 s (bands at 138 k-points) to 33 s (bands at 352 k-points) on 16 vCPUs, summing to 1.9 min.", "BoltzTraP2, band interpolation and Boltzmann transport, 3 runs (10 atoms): from 4 s (5 bands, 138 irreducible k-points) to 8 s (6 bands, 1,020 irreducible k-points) on 4 vCPUs (AMD EPYC), summing to 16 s.", "Together these used 31 vCPU-minutes."]}}